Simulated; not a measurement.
{"formula": "Fr2H2Se", "space_group": "C2/c", "property": "electric field gradients and quadrupole couplings", "method": {"name": "r²SCAN+rVV10", "program": "dft", "known_error": "In our tests on 74 crystals, 83 quadrupole couplings of various elements lay typically 10% from the measured ones, and within 25% four times in five, though small ones can be far off."}, "notes": ["The gradients are for atoms at rest. Vzz is the tensor's principal value of largest size. A coupling is the size of eQVzz/h, for the isotope's tabulated quadrupole moment Q (Stone, IAEA, INDC(NDS)-0833, 2021).", "We haven't compared a gradient at Fr with measurement, so the known error doesn't cover it.", "Our tests had no ²H.", "The values leave out spin–orbit coupling.", "The remaining notes are on the crystal's structure and ground state.", "Nearly all the compounds of Fr from which the hull is built are copies of like elements' compounds, so a missing competing phase is likelier than usual.", "The gap in r²SCAN+rVV10 is typically 20 to 30% too narrow, by our tests."], "values": {"sites": {"Fr": {"Vzz_1e21_V_per_m2": 3.14, "asymmetry": 0.29}, "H": {"Vzz_1e21_V_per_m2": 3.11, "asymmetry": 0.0, "Vzz_axis": "towards a neighbouring H", "isotope": "2H", "quadrupole_coupling_size_MHz": 0.215, "highest_NQR_line_MHz": 0.161}, "Se": {"Vzz_1e21_V_per_m2": -0.68, "asymmetry": 0.14}}}, "structure": {"cell": {"a": 10.511, "b": 5.973, "c": 10.419, "beta": 110.67}, "sites": [["Fr", "8f", 0.126, 0.2376, 0.1263], ["H", "8f", 0.225, 0.2945, 0.4816], ["Se", "4e", 0, 0.7317, 0.25]], "relaxed_in": "r²SCAN+rVV10", "starting_structure": "a guess, made by putting other elements into another crystal's structure, with its cell estimated from like compounds, by learned potentials and a fit to DFT's volumes"}, "ground_state": {"method": "r²SCAN+rVV10", "program": "dft", "energy_above_hull_meV_per_atom": 0, "magnetic_order": "none"}, "notes_on_the_results": {"notes": ["Among the atoms of H, Vzz lies along 2 different directions."]}, "run_times": {"this_property": ["r²SCAN+rVV10 single point with electric field gradients (10 atoms, 147 k-points): 12 s on 16 vCPUs (Intel Xeon)."]}}